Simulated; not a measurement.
{"formula": "Ba2MgHfS5", "space_group": "Cmc2_1", "property": "effective masses", "method": {"name": "r²SCAN+rVV10 without spin–orbit coupling or phonons, as the bare bands' conductivity masses, averaged over each edge's carriers at 300 K", "program": "The DFT code and BoltzTraP2 26.3.1", "known_error": "In our tests against HSE06 with spin–orbit coupling, r²SCAN's mean masses were 8% off for the electrons of 12 semiconductors and 13% off for the holes of nine, which were mostly too light."}, "notes": ["A carrier's mass is the harmonic mean over directions.", "The distance to the next band is the least at one k-point, among the states within 0.1 eV of the edge.", "Coordinates of k are in the reciprocal axes of the conventional cell.", "The remaining notes are on the crystal's structure and ground state.", "The gap in r²SCAN+rVV10 is typically 20 to 30% too narrow, by our tests."], "structure": {"cell": {"a": 3.996, "b": 17.667, "c": 12.826}, "sites": [["Ba", "4a", 0, 0.1072, 0], ["Ba", "4a", 0, 0.1305, 0.3771], ["Mg", "4a", 0, 0.4444, 0.2342], ["Hf", "4a", 0, 0.2119, 0.6662], ["S", "4a", 0, 0.0661, 0.6308], ["S", "4a", 0, 0.2826, 0.0362], ["S", "4a", 0, 0.3067, 0.2998], ["S", "4a", 0, 0.3502, 0.6836], ["S", "4a", 0, 0.5017, 0.4003]], "relaxed_in": "r²SCAN+rVV10", "starting_structure": "a calculated one from the Alexandria database"}, "values": {"electron_mass_mₑ": 0.55, "electron_masses_by_direction_mₑ": {"along a": 0.25, "along c": 0.94, "along b": 3.3}, "electron_density_of_states_mass_mₑ": 0.82, "effective_density_of_conduction_states_at_300_K_per_cm3": 1.9e+19, "conduction_bottom_at": "zone-boundary point k = (0, 1, 0)", "distance_to_the_next_conduction_band_eV": 0.26, "hole_mass_mₑ": 1.6, "hole_masses_by_direction_mₑ": {"along b": 0.98, "along c": 2.0, "along a": 2.7}, "hole_density_of_states_mass_mₑ": 1.6, "effective_density_of_valence_states_at_300_K_per_cm3": 5.1e+19, "valence_top_at": "Γ", "distance_to_the_next_valence_band_eV": 0.02}, "ground_state": {"method": "r²SCAN+rVV10", "program": "dft", "energy_above_hull_meV_per_atom": 55, "magnetic_order": "none"}, "run_times": {"this_property": ["r²SCAN+rVV10 single point with band energies, 6 runs (18 atoms, 24 k-points): from 21 s (bands at 34 k-points) to 74 s (bands at 320 k-points) on 16 vCPUs (AMD EPYC), summing to 4.9 min.", "BoltzTraP2, band interpolation and Boltzmann transport (18 atoms, 9 bands, 434 irreducible k-points): 14 s on 4 vCPUs (AMD EPYC).", "Together these used 79 vCPU-minutes."]}}